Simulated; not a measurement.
{"material": "amorphous Hf₉₀Al₁₀ oxynitride with 50% N", "nominal_atomic_percent": {"Al": 3.91, "Hf": 35.16, "N": 30.47, "O": 30.47}, "how_its_cells_were_made": "The learned potential PET-MAD-S 1.6 cooled 6 melts of about 98 atoms (starting temperature 4300 to 4500 K) at 95 to 99 K/ps, with its pressure corrected to DFT's, to 45% of their starting temperature, and then to 300 K in a few ps. VASP, in r²SCAN+rVV10 without spin, then relaxed each glass's atoms and volume at 0 K. Springs kept the hot anions from pairing. So fast a quench leaves more disorder than a real glass has, and the composition may really crystallise or unmix.", "cell": "Number 4 of 6. One cell's values scatter about the glass's.", "atoms_in_the_cell": {"Al": 4, "Hf": 34, "N": 30, "O": 29}, "structure": {"method": "A learned potential's quench, last relaxed in r²SCAN+rVV10 by our DFT code.", "cubic_cell_side_angstrom": 10.732, "positions_angstrom": {"Al": [[1.14, 8.11, 5.09], [3.15, 4.9, 2.24], [2.66, 3.31, 6.6], [5.79, 5.63, 6.24]], "Hf": [[10.27, 9.93, 7.47], [9.87, 0.08, 4.15], [7.0, 0.83, 3.14], [9.75, 6.24, 2.84], [1.7, 8.42, 2.38], [10.23, 8.29, 10.32], [0.17, 0.63, 1.04], [3.09, 6.14, 5.05], [0.76, 5.58, 7.76], [8.85, 3.67, 0.71], [7.41, 8.43, 5.42], [3.32, 7.33, 0.06], [6.29, 5.56, 3.15], [2.01, 0.49, 5.86], [2.93, 7.87, 7.67], [0.93, 5.34, 10.71], [7.38, 3.52, 8.51], [7.7, 8.5, 2.26], [8.04, 0.73, 10.07], [3.23, 0.58, 2.0], [4.58, 8.24, 3.05], [4.82, 2.15, 8.03], [5.66, 9.45, 8.91], [8.59, 4.84, 5.63], [8.36, 6.73, 8.29], [0.56, 3.37, 3.34], [4.85, 10.4, 5.5], [10.46, 2.51, 8.03], [7.78, 1.21, 6.34], [2.38, 10.58, 9.13], [6.89, 6.4, 0.17], [5.75, 3.09, 1.12], [4.26, 5.1, 8.75], [4.27, 2.52, 4.14]], "N": [[6.07, 9.47, 3.97], [7.53, 1.94, 1.04], [5.07, 1.47, 2.28], [2.01, 0.71, 0.23], [8.58, 10.32, 2.65], [5.79, 4.21, 7.5], [2.41, 6.26, 9.11], [3.15, 9.73, 6.7], [8.74, 10.0, 5.79], [6.01, 7.33, 1.85], [3.45, 9.27, 1.66], [5.99, 1.37, 5.08], [3.6, 1.78, 6.24], [1.06, 0.88, 7.72], [9.79, 10.36, 10.46], [6.78, 1.48, 8.29], [3.81, 8.75, 9.41], [8.71, 3.14, 6.89], [1.15, 7.48, 0.64], [2.74, 8.07, 4.18], [10.41, 4.82, 1.46], [7.33, 6.67, 6.51], [8.03, 5.1, 9.66], [4.77, 4.17, 2.75], [8.75, 7.48, 0.85], [1.55, 6.86, 6.33], [4.23, 6.4, 6.99], [8.08, 7.15, 3.77], [7.24, 4.69, 1.53], [9.86, 4.65, 4.13]], "O": [[9.17, 0.75, 7.96], [0.8, 10.27, 2.62], [6.69, 7.63, 9.21], [0.46, 4.02, 9.21], [1.91, 5.03, 3.54], [5.29, 3.26, 9.91], [9.71, 5.89, 6.93], [2.59, 4.54, 0.65], [4.3, 0.49, 8.94], [1.07, 9.0, 8.66], [4.88, 6.02, 10.43], [6.69, 4.62, 4.91], [8.51, 1.59, 4.37], [3.56, 4.15, 5.34], [0.53, 9.69, 5.56], [10.28, 2.31, 1.9], [3.18, 3.49, 8.28], [9.15, 8.58, 8.43], [6.13, 9.5, 6.85], [5.05, 6.62, 4.49], [0.15, 7.69, 3.66], [2.49, 2.44, 2.97], [0.52, 1.61, 4.63], [0.97, 3.76, 6.7], [3.38, 6.67, 2.07], [10.4, 6.5, 9.28], [6.67, 10.09, 10.45], [3.38, 0.29, 4.11], [9.15, 2.55, 9.71]]}}, "density": {"method": "The volume that VASP's r²SCAN+rVV10 gave after the learned potential's quench.", "known_error": "It was 4% from the measured density (root mean square) in 45 oxide glasses and dense films.", "g_per_cm3": 9.49}, "thermal_conductivity": {"method": "Calculated by the harmonic theory of Allen and Feldman, in r²SCAN+rVV10 without spin, by our plane-wave PAW DFT code. That relaxed the cell's atoms again at its volume, to 0.003 eV/Å, and found its force constants by perturbation theory, at 500 eV and Γ. They were interpolated to 4×4×4 wavevectors, with the long-ranged forces of the Born charges. A mode's diffusivity sums its couplings to the others by the heat flux, and we gave that sum's delta function a Gaussian's standard deviation of 1.2 meV, which is four spacings of the lower half of the modes. The modes have Bose–Einstein statistics, and the structure is frozen at every temperature. Anharmonicity, the long free paths of sound waves, any electrons' heat and a film's interfaces are left out.", "known_error": "It usually reads low, and it failed its check on films. For about 55 bulk oxide glasses at room temperature, it gave a median 0.8 of the measured value, and 0.65 to 1.1 for eight in ten. About a quarter of those were measured as diffusivities, which we multiplied by our own heat capacities. For 19 oxide and nitride films the median was 0.8 too, but that range was 0.5 to 1.6, and it predicted the changes between one laboratory's films no better than assuming none. In–Zn and In–Ga–Zn oxides read 0.45 to 0.75, and no oxide of Hf or Zr could be checked. Other temperatures are nearly unchecked, and the cold values can be much lower still, as Si₃N₄'s was at 100 K.", "at_300_k_w_per_m_k": 0.784, "along_x_y_and_z_at_300_k_w_per_m_k": [0.843, 0.777, 0.732], "by_temperature_w_per_m_k": {"100 K": 0.38, "150 K": 0.519, "200 K": 0.633, "250 K": 0.719, "300 K": 0.784, "400 K": 0.867, "500 K": 0.915, "600 K": 0.944}}, "dielectric_response": {"method": "Perturbation theory in r²SCAN+rVV10 by our DFT code, on a shifted 2×2×2 mesh, with the ions' part from the harmonic modes at Γ. One soft mode can dominate that part in a cell.", "known_error": "These weren't themselves checked against measurements. In 356 oxide cells both constants were a median 2% above those of a method in VASP, whose static constant erred by about 25% against measured oxides. That one was 1.6 to 1.8 times too high for five of nine films with much La or Zr, and only 0.4 to 0.6 of the four highest measured constants, those of Nb₂O₅, SrTa₂O₆, LaLuO₃ and a bismuth borate.", "electronic_dielectric_constant": 5.86, "static_dielectric_constant": 26.2, "mean_born_charges_e": {"Al": 2.97, "Hf": 4.85, "N": -3.3, "O": -2.68}}, "run_times": ["r²SCAN+rVV10 relaxation, perturbation theory with a field and Allen–Feldman sums in our DFT code (97 atoms): 841 s on 16 vCPUs (AMD EPYC)."]}